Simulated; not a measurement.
{"property": "migration barrier, by several methods", "host": "ZnSe", "host_structure": "zinc-blende", "defect": "interstitial Cr", "charge": 1, "unpaired_electrons": 5, "definition": "The highest point of the lowest path that was found on which the guest can travel without end in at least one direction, counted from the defect's lowest form (a form is a relaxed local minimum), at a fixed charge and spin. As for diffusion in equilibrium, the path needn't pass through that form, though a guest that starts there has to get out of it first. The guest may take a host atom's site while that atom stays beside it (within 3.3 Å for the lowest form, unless the path has a lower one, and about 4.7 Å on the way, or 0.3 Å more in the larger cell). It leaves out the energy to form the defect, and any trapping at others. That path is r²SCAN's, for travel in all three dimensions. A rough first look in r²SCAN tried the charges +3, +2, +1 and 0. This one was taken as the lowest of those over part of the gap. It needn't be the stable one at a given Fermi level.", "in_every_method": "The structures are r²SCAN's, in fixed supercells on the host's r²SCAN lattice, and the other methods' values are at those. A method shares the doubts of those that it builds on. There is no zero-point, thermal or spin–orbit term, and the two functionals have no added dispersion term. The number of unpaired electrons is held. A charged cell has a uniform background, and no correction, which would nearly cancel in a barrier.", "check_against_measurements": "Only the two functionals were set against measurements of anything like this defect. The search can miss a lower form or path, which no later method would mend, and a measured barrier can include trapping or be along a harder direction.", "methods": [{"method": "r²SCAN", "program": "dft", "how": "Plane-wave PAW DFT, on the host's r²SCAN lattice, with the supercell fixed and all atoms free. Forms were relaxed from many starts and joined by climbing-image elastic bands, in r²SCAN at 420 eV, in 64 sites with 2×2×2 k-points. The search then went on from its low forms and hops in 128 sites with one mean-value k-point. In all it took 52 relaxations and 13 bands in r²SCAN. r²SCAN's barrier is from single points on the deciding structures, at 520 eV with 2×2×2 k-points. Those runs were made earlier, and aren't among the times below.", "known_error": "It missed 10 loosely measured barriers of interstitials, most in nitrides, by 0.43 eV on average (at worst 1.15 too low).", "barrier_eV": 0.37}, {"method": "HSE06", "program": "dft", "how": "r²SCAN's value, plus the change from r²SCAN to HSE06 in self-consistent single points, in 64 sites at 520 eV with 2×2×2 k-points.", "known_error": "With its own structures it did about as well as r²SCAN on those.", "barrier_eV": 0.42}, {"method": "RPA+ on r²SCAN's orbitals", "program": "dft", "how": "r²SCAN's value, plus the change from r²SCAN to exact exchange with random-phase correlation and a local short-range correction, evaluated once on r²SCAN's orbitals. That is for the whole cell of 64 sites at 500 eV, without the cores' correlation, at the one k-point (½, ½, 0).", "known_error": "It wasn't checked on this sort of defect, and was no nearer than r²SCAN to other guests' measured barriers. Another k-point moved its change by up to 0.24 eV in a test with a small gap, and by 0.03 or less in four others.", "barrier_eV": 0.41, "each_run_with_its_scf": ["54.2 minutes on 60 vCPUs, with 34 GiB", "47.0 minutes on 60 vCPUs, with 34 GiB"]}, {"method": "RPA+ on HSE06's orbitals", "program": "dft", "how": "HSE06's value, plus the change from HSE06 to exact exchange with random-phase correlation and a local short-range correction, evaluated once on HSE06's orbitals. That is for the whole cell of 64 sites at 500 eV, without the cores' correlation, at the one k-point (½, ½, 0).", "known_error": "It wasn't checked on this sort of defect, and was no nearer than r²SCAN to other guests' measured barriers. Other k-points moved its change by up to 0.05 eV in five hops in Si and Ge.", "barrier_eV": 0.42, "each_run_with_its_scf": ["72.6 minutes on 60 vCPUs, with 49 GiB", "107.8 minutes on 60 vCPUs, with 49 GiB"]}, {"method": "CCSD(T) embedded in RPA+", "program": "dft", "how": "The value in RPA+ on HSE06's orbitals, plus the change when coupled cluster with singles, doubles and perturbative triples replaces it for a region around the defect, in the same cell and at the same k-point. It keeps about 8 to 11 virtual natural orbitals for each occupied one, with an MP2 correction for more. The rest of the crystal stays in RPA+.", "known_error": "It wasn't checked on this sort of defect, and was no nearer than r²SCAN to other guests' measured barriers. A larger region or more virtual orbitals moved it by up to 0.03 eV in five simple closed-shell hops.", "why_null": "It wasn't run, since a region of whole shells, with all the nearest neighbours of the atoms that change, would have over about 33 occupied orbitals, the limit that was set for these machines' memory.", "barrier_eV": null}], "structures": {"about": "r²SCAN's places in the smaller cell, in Å, of the atoms near the change, at the minimum and then at the saddle, where like atoms are paired by nearness. The saddle needn't lie beside the minimum, so the arrows needn't show a single hop, and an atom's periodic image may be nearer to the guest than the place that is shown.", "unit_cell_ang": [[5.666, 0.0, 0.0], [0.0, 5.666, 0.0], [0.0, 0.0, 5.666]], "supercell_ang": [[0.0, -11.332, 0.0], [-11.332, 0.0, 0.0], [0.0, 0.0, -11.332]], "atoms": ["Cr 0.00 0.00 0.00 → 0.68 0.68 0.69", "Se -1.48 1.46 1.47 → -1.54 1.46 1.46", "Se 1.47 1.46 -1.48 → 1.46 1.45 -1.54", "Se 1.47 -1.49 1.46 → 1.46 -1.55 1.46", "Se -1.47 -1.48 -1.48 → -1.39 -1.40 -1.39", "Zn 0.00 2.89 -0.01 → -0.08 3.04 -0.08", "Zn 0.00 -0.02 2.90 → -0.08 -0.09 3.04", "Zn 2.90 -0.01 -0.01 → 3.04 -0.09 -0.08", "Zn -2.91 -0.01 0.00 → -2.88 -0.01 -0.01", "Zn 0.00 -0.01 -2.91 → -0.01 -0.01 -2.88", "Zn 0.00 -2.92 -0.01 → -0.01 -2.88 -0.01"]}, "run_times": ["r²SCAN single point, in the DFT code, 2 runs (65 atoms): 73 to 75 s each on 16 vCPUs (AMD EPYC).", "HSE06 single point, in the DFT code, 2 runs (65 atoms): 430 to 444 s each on 16 vCPUs (AMD EPYC).", "RPA+ single point on r²SCAN's orbitals, in the DFT code, 2 runs (65 atoms): 2,823 to 3,253 s each on 60 vCPUs (Intel Xeon).", "RPA+ single point on HSE06's orbitals, in the DFT code, 2 runs (65 atoms): 4,355 to 6,471 s each on 60 vCPUs (Intel Xeon)."]}